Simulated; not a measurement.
{"formula": "CrTe", "space_group": "P6_3/mmc", "property": "magnetocrystalline anisotropy and orbital moments", "method": {"name": "r²SCAN with spin–orbit coupling, in the projected form, by second variation, summed by tetrahedra", "program": "dft", "known_error": "On 20 ferromagnetic metals in our tests, given their measured structures and orders, it had the measured easy direction for 16 and the anisotropy constant within a factor of two for 10, but another order can reverse its sign. r²SCAN has no unique form for spins that can tilt. On 60 random magnets with small cells, in the DFT code but with smearing, older PAW data and coarser k-meshes, the spin–orbit part in its multicollinear form, which we trust less, differed from the projected form's by a median of 21%, and had the other sign for 6. In the projected form, second variation came within 10% of self-consistent runs for 56 of the 58 of those that had both."}, "notes": ["The anisotropy field is 2K/M, the magnetic hardness is √(K/μ₀M²), and the bound on the energy product is for a coercivity as large as that field.", "The anisotropy is for 0 K, and includes the dipolar energy. We haven't tested the orbital moments against measurements.", "The remaining notes are on the crystal's structure and ground state.", "r²SCAN can give a metal moments that are too large, or that the real one lacks, and can choose the wrong order.", "r²SCAN's large moments on Cr made several metals' volumes over 5% too large in our tests.", "r²SCAN puts the magnetic metals Cr, Fe and Co too low in energy beside many of their compounds, so this crystal's energy above the hull may be too high."], "caution": "The crystal's structure or ground state is in some doubt; see the notes after the results.", "structure": {"cell": {"a": 4.127, "c": 6.439}, "sites": [["Cr", "2a", 0, 0, 0], ["Te", "2c", "1/3", "2/3", 0.25]], "relaxed_in": "r²SCAN", "starting_structure": "a calculated one from the Open Quantum Materials Database"}, "values": {"anisotropy_constant_MJ_per_m3": 1.75, "anisotropy_energy_meV_per_magnetic_atom": 0.52, "easy_axis": "c", "direction_is_clear_of_the_k_point_error": true, "anisotropy_field_T": 4.5, "magnetic_hardness_parameter": 1.51, "bound_on_the_energy_product_kJ_per_m3": 192, "spin_magnetisation_T": 0.98, "orbital_moments_μB": {"spins along c": {"Cr": 0.013, "Te": 0.028}, "spins along a": {"Cr": 0.017, "Te": 0.026}}}, "measured": ["Measured: magnetic anisotropy constant -0.15 MJ/m³ (hexagonal, 283 K, K1).", "Measured: saturation magnetisation 0.31 T (NiAs type, 293 K).", "Measured: saturation magnetisation 0.31 T (hexagonal pyrrhotite structure, 298 K)."], "ground_state": {"method": "r²SCAN", "program": "dft", "energy_above_hull_meV_per_atom": 30, "magnetic_order": "ferromagnetic"}, "notes_on_the_results": {"notes": ["Spin–orbit coupling is added to the collinear state by second variation. In r²SCAN the spin moments within atomic spheres are Cr 3.86, Te −0.15 μB.", "The easy axis is c. Spins at right angles to it, along a, cost 0.52 meV per magnetic atom more, so K = 1.75 MJ/m³, to within about 0.09 from the k-points and how they are summed.", "In meV per magnetic atom, the energy along a less that along c is made of +0.47 from spin–orbit coupling in second variation with smearing, +0.02 from removing the smearing and +0.04 from the dipolar fields between the atoms (without a sample's shape). Half the change in each element's spin–orbit energy is Cr −0.03, Te +0.47. That splits what two elements cause together equally between them, and would add up to the first part if second order were exact.", "Orbital moments are means over a site's atoms, projected on orthogonalised (Löwdin) atomic orbitals, in second variation, and positive where parallel to the atom's spin.", "The dipolar part is summed over the spin density of the run without spin–orbit coupling. It leaves out each atom's field on itself, taking an atom to be all the points that lie nearest to it.", "In its projected form, r²SCAN sees the spin density only along the direction that is being tested, so a tilt of the spins away from that direction has no exchange field.", "The finest k-mesh has 13,122 points. The directions' energies are summed on it by tetrahedra, which have no smearing but converge more slowly with the k-mesh. The density, the spin and orbital moments and the elements' shares have a Gaussian smearing of 0.1 eV. The PAW data and the cutoff, of 528 eV, are the defaults of the DFT code.", "The remaining notes are on the crystal's structure and ground state.", "The Cr ions lie on a symmetry axis and, by a rough count from the net moment, may have their d level partly filled, and no run started from a Jahn–Teller distortion that alternates from ion to ion. So r²SCAN could have missed a gap that needs such a distortion, or an order of the orbitals or charges."]}, "run_times": {"this_property": ["r²SCAN single point (4 atoms, 486 k-points, spin-polarised): 9 s on 4 vCPUs (Intel Xeon).", "NumPy and SciPy, dipolar sum over the spin density: 1 s on 4 vCPUs (Intel Xeon).", "r²SCAN single point with force-theorem magnetic anisotropy, continued from the converged state, 2 runs (4 atoms, 486 k-points, spin-polarised): 45 s (3,888-point k-mesh for the non-self-consistent bands) and 79 s (13,122-point k-mesh for the non-self-consistent bands) on 4 vCPUs (Intel Xeon).", "Together these used 8.9 vCPU-minutes."]}}